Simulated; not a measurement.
{"material": "amorphous Ti₅₆Ta₄₄ oxide", "nominal_atomic_percent": {"O": 68.94, "Ta": 13.66, "Ti": 17.39}, "how_its_cells_were_made": "The learned potential PET-MAD-S 1.6 cooled 6 melts of about 102 atoms (starting temperature 3900 to 4200 K) at 85 to 93 K/ps, with its pressure corrected to DFT's, to 45% of their starting temperature, and then to 300 K in a few ps. VASP, in r²SCAN+rVV10 without spin, then relaxed each glass's atoms and volume at 0 K. Springs kept the hot anions from pairing. So fast a quench leaves more disorder than a real glass has, and the composition may really crystallise or unmix.", "cell": "Number 5 of 6. One cell's values scatter about the glass's.", "atoms_in_the_cell": {"O": 71, "Ta": 14, "Ti": 18}, "structure": {"method": "A learned potential's quench, last relaxed in r²SCAN+rVV10 by our DFT code.", "cubic_cell_side_angstrom": 10.868, "positions_angstrom": {"O": [[0.88, 9.22, 4.95], [0.85, 4.65, 0.27], [1.65, 4.99, 8.34], [1.04, 2.6, 2.21], [9.14, 1.28, 2.17], [5.23, 10.67, 0.72], [5.27, 5.98, 10.85], [1.88, 0.89, 5.18], [10.05, 5.09, 4.76], [5.46, 1.83, 5.2], [3.35, 6.87, 9.03], [5.08, 8.28, 7.59], [6.52, 0.39, 3.18], [10.84, 6.98, 7.1], [1.92, 2.07, 10.01], [5.21, 0.1, 6.77], [6.14, 9.1, 4.95], [7.91, 7.02, 3.23], [9.33, 2.15, 6.71], [1.11, 1.98, 7.64], [7.8, 0.01, 10.71], [9.48, 5.53, 9.43], [9.35, 8.5, 9.26], [8.19, 10.71, 5.45], [9.91, 4.31, 2.24], [5.01, 6.35, 3.1], [8.04, 2.37, 4.44], [8.67, 5.23, 6.78], [8.76, 8.05, 6.23], [9.03, 9.54, 3.27], [7.31, 6.88, 8.14], [4.78, 4.56, 4.95], [4.05, 0.33, 3.41], [0.45, 10.08, 9.26], [2.92, 8.61, 3.04], [10.8, 2.88, 4.89], [3.25, 10.78, 8.7], [0.03, 0.57, 0.43], [10.76, 8.98, 0.91], [2.22, 8.81, 7.39], [9.25, 0.76, 9.09], [0.92, 7.04, 9.58], [1.31, 10.44, 2.51], [10.31, 10.55, 6.73], [3.52, 1.8, 1.24], [5.97, 8.37, 10.04], [6.75, 6.82, 5.48], [3.11, 4.14, 10.05], [9.13, 3.05, 10.79], [7.01, 1.36, 8.21], [2.45, 9.7, 0.21], [9.09, 6.39, 0.99], [5.31, 5.36, 8.06], [6.41, 2.06, 0.42], [1.88, 4.87, 3.82], [2.62, 3.63, 6.41], [10.32, 0.48, 4.27], [2.81, 6.95, 0.83], [3.38, 4.4, 1.64], [7.27, 3.7, 9.15], [7.67, 4.73, 4.44], [5.71, 3.02, 2.72], [6.72, 3.44, 6.53], [2.73, 6.41, 6.18], [3.72, 9.71, 5.43], [10.0, 7.55, 4.2], [4.25, 2.54, 8.12], [0.53, 7.17, 2.23], [7.53, 9.69, 7.68], [6.08, 8.57, 2.14], [8.46, 8.88, 0.85]], "Ta": [[2.34, 10.15, 4.16], [9.84, 9.38, 5.03], [9.84, 4.74, 0.4], [7.76, 1.98, 9.99], [9.29, 6.95, 8.26], [9.58, 7.81, 2.16], [1.79, 8.52, 1.54], [9.71, 10.06, 10.43], [1.77, 7.05, 7.67], [5.22, 1.32, 1.84], [6.59, 9.38, 0.53], [2.46, 3.23, 8.37], [6.22, 3.52, 4.44], [0.27, 1.35, 6.09]], "Ti": [[8.35, 0.69, 3.69], [6.74, 8.32, 6.68], [9.02, 3.63, 5.56], [6.21, 7.56, 3.69], [5.18, 6.81, 9.16], [2.39, 3.12, 0.74], [0.3, 4.11, 3.54], [8.65, 6.42, 4.97], [7.01, 4.81, 7.8], [0.07, 1.02, 2.2], [4.28, 5.93, 1.48], [5.59, 1.9, 7.14], [1.84, 0.09, 9.89], [2.08, 5.84, 10.19], [3.02, 4.89, 5.26], [5.29, 10.8, 4.76], [3.85, 9.7, 7.39], [8.49, 0.3, 7.38]]}}, "density": {"method": "The volume that VASP's r²SCAN+rVV10 gave after the learned potential's quench.", "known_error": "It was 4% from the measured density (root mean square) in 45 oxide glasses and dense films.", "g_per_cm3": 5.86}, "thermal_conductivity": {"method": "Calculated by the harmonic theory of Allen and Feldman, in r²SCAN+rVV10 without spin, by our plane-wave PAW DFT code. That relaxed the cell's atoms again at its volume, to 0.003 eV/Å, and found its force constants by perturbation theory, at 500 eV and Γ. They were interpolated to 4×4×4 wavevectors, with the long-ranged forces of the Born charges. A mode's diffusivity sums its couplings to the others by the heat flux, and we gave that sum's delta function a Gaussian's standard deviation of 1.2 meV, which is four spacings of the lower half of the modes. The modes have Bose–Einstein statistics, and the structure is frozen at every temperature. Anharmonicity, the long free paths of sound waves, any electrons' heat and a film's interfaces are left out.", "known_error": "It usually reads low, and it failed its check on films. For about 55 bulk oxide glasses at room temperature, it gave a median 0.8 of the measured value, and 0.65 to 1.1 for eight in ten. About a quarter of those were measured as diffusivities, which we multiplied by our own heat capacities. For 19 oxide and nitride films the median was 0.8 too, but that range was 0.5 to 1.6, and it predicted the changes between one laboratory's films no better than assuming none. In–Zn and In–Ga–Zn oxides read 0.45 to 0.75, and no oxide of Hf or Zr could be checked. Other temperatures are nearly unchecked, and the cold values can be much lower still, as Si₃N₄'s was at 100 K.", "at_300_k_w_per_m_k": 0.829, "along_x_y_and_z_at_300_k_w_per_m_k": [0.761, 0.903, 0.822], "by_temperature_w_per_m_k": {"100 K": 0.377, "150 K": 0.546, "200 K": 0.671, "250 K": 0.762, "300 K": 0.829, "400 K": 0.915, "500 K": 0.965, "600 K": 0.996}}, "dielectric_response": {"method": "Perturbation theory in r²SCAN+rVV10 by our DFT code, on a shifted 2×2×2 mesh, with the ions' part from the harmonic modes at Γ. One soft mode can dominate that part in a cell.", "known_error": "These weren't themselves checked against measurements. In 356 oxide cells both constants were a median 2% above those of a method in VASP, whose static constant erred by about 25% against measured oxides. That one was 1.6 to 1.8 times too high for five of nine films with much La or Zr, and only 0.4 to 0.6 of the four highest measured constants, those of Nb₂O₅, SrTa₂O₆, LaLuO₃ and a bismuth borate.", "electronic_dielectric_constant": 4.95, "static_dielectric_constant": 23.4, "mean_born_charges_e": {"O": -2.57, "Ta": 6.46, "Ti": 5.12}}, "run_times": ["r²SCAN+rVV10 relaxation, perturbation theory with a field and Allen–Feldman sums in our DFT code (103 atoms): 643 s on 16 vCPUs (AMD EPYC)."]}